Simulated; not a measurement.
{"formula": "HgInPSe", "space_group": "R3m", "property": "quasiparticle band gap", "method": {"name": "G₀W₀ from HSE06, without phonons or spin–orbit coupling, but for the values that name the coupling", "program": "dft", "known_error": "In our tests on six crystals whose gaps in r²SCAN are too narrow to start from, G₀W₀ from HSE06 without spin–orbit coupling was 0.1 to 0.5 eV wider than the measured gap."}, "notes": ["For the gap with spin–orbit coupling, each band edge is moved as the coupling moves it in r²SCAN.", "The DFT code gives the quasiparticle levels, and our own scripts extrapolate them in plane waves and k-points and interpolate them onto a denser mesh of k-points.", "The remaining notes are on the crystal's structure and ground state.", "The ground state's two gaps alone don't show whether spin–orbit coupling has inverted the bands."], "values": {"band_gap_eV": 0.84, "gap_type": "direct", "valence_top_at": "Γ", "conduction_bottom_at": "Γ", "least_direct_gap_eV": 0.84, "numerical_error_eV": 0.06, "quasiparticle_weight_at_valence_top": 0.76, "quasiparticle_weight_at_conduction_bottom": 0.79, "gap_between_the_same_states_in_HSE06_eV": 0.64, "gap_between_the_same_states_with_bare_exchange_eV": 5.1, "band_gap_with_spin_orbit_eV": 0.76, "least_direct_gap_with_spin_orbit_eV": 0.76}, "structure": {"cell": {"a": 4.213, "c": 21.064}, "sites": [["Hg", "3a", 0, 0, 0], ["In", "3a", 0, 0, 0.4868], ["P", "3a", 0, 0, 0.1171], ["Se", "3a", 0, 0, 0.6111]], "relaxed_in": "r²SCAN+rVV10", "starting_structure": "a calculated one, made by putting other elements into a structure from the Materials Project or the Crystallography Open Database and relaxing it with the learned potential PET-OMat"}, "ground_state": {"method": "r²SCAN+rVV10", "program": "dft", "energy_above_hull_meV_per_atom": 29, "band_gap_eV": 0.24, "band_gap_with_spin_orbit_eV": 0.15, "magnetic_order": "none"}, "notes_on_the_results": {"notes": ["On 256 k-points, with the screening and the empty bands cut off at 100 eV, G₀W₀'s gap is an unconverged 0.73 eV. Extrapolating the mesh, from 108 and 256 points, changes that by +0.04 eV. Extrapolating the basis, by runs with harder PAW files and cutoffs of up to 400 eV on a coarser mesh, and by a remainder that is fitted to higher cutoffs in small cells, changes it by +0.07 eV. The numerical error is about ±0.06 eV, mostly from the basis.", "With the coupling, r²SCAN's least direct gap is 0.19 eV. Its bands are taken not to be inverted, since the states on the gap's two sides don't exchange their weights on the elements."]}, "run_times": {"this_property": ["G₀W₀@HSE06 quasiparticle energies with their ground state, 2 runs (4 atoms, 272 bands, 100 eV screening cutoff): 11 s (4 k-points) and 53 s (64 k-points) on 4 vCPUs (Intel Xeon).", "G₀W₀@HSE06 quasiparticle energies with their ground state, 5 runs (4 atoms): from 8 s (4 k-points, 1,058 bands, 260 eV screening cutoff) to 1.8 min (256 k-points, 272 bands, 100 eV screening cutoff) on 16 vCPUs, summing to 2.8 min.", "r²SCAN+rVV10 single point with band energies, 3 runs (4 atoms, 242 k-points): from 5 s (bands at 1 k-point) to 9 s (bands at 22 k-points) on 4 vCPUs (Intel Xeon), summing to 22 s.", "r²SCAN single point, 2 runs (4 atoms): 7 s (108 k-points) and 7 s (392 k-points) on 4 vCPUs (AMD EPYC).", "r²SCAN single point with band energies, 5 runs (4 atoms): from 4 s (242 k-points, bands at 1 k-point) to 12 s (242 k-points, bands at 150 k-points) on 4 vCPUs, summing to 35 s.", "r²SCAN+SOC single point with band energies (4 atoms, 196 k-points, with a search for the band edges over many further k-points): 16 s on 16 vCPUs (Intel Xeon).", "r²SCAN+SOC single point with band energies (4 atoms, 196 k-points, bands at 7 k-points): 11 s on 4 vCPUs (AMD EPYC).", "Together these used 59 vCPU-minutes."]}}